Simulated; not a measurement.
{"formula": "BaGa4Se7", "space_group": "Pc", "property": "relaxed structure and ground state", "method": {"name": "B3LYP", "program": "dft", "in_general": "The crystal is relaxed with density functional theory in a plane-wave PAW code, using B3LYP, a hybrid functional that was fitted to molecules, with a fifth of exact exchange, with spin. DFT starts from a learned potential's guess (PET-MAD or PET-OMat) where that lies near the starting structure, and from the starting structure too where the guess goes far. A few collinear magnetic orders are tried wherever a moment survives, and the relaxation keeps the starting symmetry unless such an order lowers it. All this is at 0 K, for perfectly ordered crystals, without zero-point energy, spin–orbit coupling, a Hubbard U or long-range dispersion forces. Here r²SCAN relaxes each crystal first and searches its magnetic orders. B3LYP then relaxes it again on a coarser k-mesh, and its energy is corrected to the usual mesh by the change that r²SCAN shows between the two. In HSE06, where we tested it, that leaves an error of about 2 meV per atom in an insulator, and up to 20 in a metal. Where both functionals give a crystal no moments and a gap of over 0.15 eV, and r²SCAN shows that the coarser mesh displaces its structure, that is corrected in the same way."}, "structure": {"cell": {"a": 7.833, "b": 6.765, "c": 15.317, "beta": 120.65}, "sites": [["Ba", "2a", 0, 0.1205, 0], ["Ga", "2a", 0.0699, 0.3701, 0.3184], ["Ga", "2a", 0.33, 0.1133, 0.826], ["Ga", "2a", 0.5451, 0.3608, 0.2999], ["Ga", "2a", 0.5622, 0.4643, 0.0411], ["Se", "2a", 0.2299, 0.4386, 0.4971], ["Se", "2a", 0.2335, 0.45, 0.7399], ["Se", "2a", 0.4495, 0.0378, 0.2236], ["Se", "2a", 0.5717, 0.1175, 0.0055], ["Se", "2a", 0.735, 0.4692, 0.7304], ["Se", "2a", 0.765, 0.376, 0.4811], ["Se", "2a", 1.0093, -0.0213, 0.7832]], "relaxed_in": "B3LYP", "starting_structure": "a measured one from the Crystallography Open Database", "before_relaxation": {"space_group": "Pc", "cell": {"a": 7.625, "b": 6.511, "c": 14.702, "beta": 121.24}, "sites": [["Ba", "2a", 0, 0.1465, 0], ["Ga", "2a", 0.0712, 0.3417, 0.3184], ["Ga", "2a", 0.3265, 0.1368, 0.8212], ["Ga", "2a", 0.5567, 0.3341, 0.3055], ["Ga", "2a", 0.5639, 0.4928, 0.0464], ["Se", "2a", 0.2354, 0.3901, 0.5042], ["Se", "2a", 0.2345, 0.4822, 0.7367], ["Se", "2a", 0.4666, 0.008, 0.2231], ["Se", "2a", 0.558, 0.1367, 0.0075], ["Se", "2a", 0.747, 0.4693, 0.7423], ["Se", "2a", 0.7815, 0.3494, 0.4932], ["Se", "2a", 0.9936, 0.0052, 0.7657]]}}, "values": {"volume_Å3_per_atom": 29.09, "density_g_per_cm3": 4.61, "formation_energy_eV_per_atom": -1.032, "band_gap_eV": 2.58, "least_direct_gap_eV": 2.58, "magnetic_order": "none"}, "measured": ["Measured at 93 K: a = 7.625 Å, b = 6.511 Å, c = 14.702 Å and β = 121.24° (Yao et al., Inorganic Chemistry, 2010; COD 4316718). The relaxed volume is 11.9% larger. In the measured cell, the relaxed fractional coordinates put the farthest atom 0.32 Å from its measured place."], "notes_on_the_results": {"notes": ["Relaxed BaGa₄Se₇: space group Pc, 24 atoms in the primitive cell, 29.09 Å³ per atom, 4.61 g/cm³", "Neighbours: Ba has 12 Se at 3.40 to 4.44 Å [distorted BaSe₁₂ anticuboctahedron; 1 more Se at 4.99 Å]. Ga1, Ga2, Ga3 and Ga4 have 4 Se at 2.40 to 2.55 Å [GaSe₄ tetrahedron, angles 98 to 126°]. Se1 has 2 Ga at 2.40 and 2.42 Å (103° apart) and 2 Ba at 3.50 and 4.20 Å. Se2 and Se5 have 3 Ga at 2.48 to 2.55 Å. Se3, Se4 and Se7 have 2 Ga at 2.41 to 2.43 Å (100 to 104° apart) and 1 Ba at 3.40 to 3.49 Å. Se6 has 2 Ga at 2.41 and 2.45 Å (103° apart) and 2 Ba at 3.77 and 3.81 Å. The shortest Ga–Ga distance is 3.70 Å.", "Formation energy: −1.032 eV per atom, from bcc Ba (space group Im-3m), α-Ga (space group Cmce) and trigonal Se (space group P3_121).", "Magnetism: no moments.", "r²SCAN had relaxed the crystal to 26.92 Å³ per atom.", "Band gap (B3LYP): 2.58 eV, direct, at Γ. On this structure r²SCAN's gap is 1.86 eV, and direct."]}, "run_times": {"this_calculation": ["The learned potential PET-MAD, first guess at the structure, which DFT may not use (24 atoms): 13 s on 4 vCPUs (AMD EPYC).", "r²SCAN single point, 3 runs (24 atoms): from 32 s (18 k-points, spin-polarised) to 69 s (64 k-points) on 16 vCPUs, summing to 2.3 min.", "r²SCAN single point (24 atoms, 8 k-points): 20 s on 4 vCPUs (Intel Xeon).", "r²SCAN relaxation (24 atoms, 18 k-points, 7 steps): 37 s on 16 vCPUs (AMD EPYC).", "B3LYP relaxation (24 atoms, 8 k-points, 8 steps): 3.3 min on 16 vCPUs (Intel Xeon).", "r²SCAN single point with band energies (24 atoms, 18 k-points, bands at 42 k-points): 73 s on 16 vCPUs (Intel Xeon).", "r²SCAN single point with band energies (24 atoms, 18 k-points, bands at 5 k-points): 45 s on 4 vCPUs (Intel Xeon).", "B3LYP single point with band energies (24 atoms, 18 k-points, bands at 2 k-points): 65 s on 32 vCPUs (AMD EPYC).", "Together these used 2.6 vCPU-hours."]}}